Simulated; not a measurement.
{"formula": "C33H20", "space_group": "I-4", "property": "orbital make-up of the electronic states", "method": {"name": "r²SCAN+rVV10, with Löwdin's projections of the states", "program": "our DFT code", "known_error": "In our tests on 61 crystals, our DFT code and VASP agreed within 0.05 eV on a centre and 1 point on a share nine times in ten, but another choice of orbitals often changes a share by 10 to 60% of itself, and typically moves a centre by 0.1 eV, or by 0.3 for an early metal's d and 0.7 for a metal's p."}, "notes": ["Our DFT code projects the states on free atoms' orbitals, made orthogonal by Löwdin's method, and our own script averages over energy, so counts and shares are approximate.", "A shell's centre is the mean energy of the middle 80% of its filled states, over all its element's atoms, and its marks are the means around their 10% and 90% points. Its count includes its share of the bonds, so a formally empty shell has one too.", "Energies are from the valence-band top, and states are counted down to −12 eV, or −17 for C 2p. A shell may have gaps between its marks, so its centre is a mean and needn't be a level. Weight in a distant band can pull a mark far out, and the centre too.", "The shares of the highest filled and the lowest empty state are means over any states that are degenerate with them. Those within 0.3 eV can differ, since a flatter band nearby can outweigh that state.", "The rest of the states lies in shells that aren't named, such as most elements' outer s, or in no orbital, as between the atoms.", "The remaining notes are on the crystal's structure and ground state.", "In a crystal of molecules, the gap in r²SCAN+rVV10 was typically 35 to 45% narrower than by G₀W₀ in our tests."], "structure": {"cell": {"a": 12.632, "c": 6.984}, "sites": [["C", "2a", 0, 0, 0], ["C", "8g", 0.0146, 0.2081, 0.3969], ["C", "8g", 0.0315, 0.9067, 0.1306], ["C", "8g", 0.0361, 0.122, 0.2808], ["C", "8g", 0.0775, 0.7318, 0.3681], ["C", "8g", 0.0625, 0.3799, 0.9283], ["C", "8g", 0.0996, 0.6411, 0.481], ["C", "8g", 0.1241, 0.8485, 0.1064], ["C", "8g", 0.1473, 0.7628, 0.2233], ["H", "8g", -0.007, 0.364, 0.8465], ["H", "8g", 0.0688, 0.2292, 0.5112], ["H", "8g", 0.0762, 0.8927, 0.6932], ["H", "8g", 0.1298, 0.1808, 1.0024], ["H", "8g", 0.2202, 0.719, 0.2019]], "relaxed_in": "r²SCAN+rVV10", "starting_structure": "a measured one from the Crystallography Open Database"}, "values": {"filled_shells": {"C 2p": {"electrons_per_atom": 3.1, "centre_eV": -4.73, "lower_mark_eV": -11.2, "upper_mark_eV": -0.8}, "H 1s": {"electrons_per_atom": 0.7, "centre_eV": -6.02, "lower_mark_eV": -9.5, "upper_mark_eV": -3.1}}, "shares_within_0.3_eV_of_the_valence_band_top_percent": {"C 2p": 99, "the rest": 1}, "shares_within_0.3_eV_of_the_conduction_band_bottom_percent": {"C 2p": 93, "H 1s": 1, "the rest": 6}, "shares_of_the_highest_filled_state_percent": {"C 2p": 98, "the rest": 1}, "shares_of_the_lowest_empty_state_percent": {"C 2p": 92, "H 1s": 1, "the rest": 7}}, "ground_state": {"method": "r²SCAN+rVV10", "program": "our DFT code", "energy_above_hull_meV_per_atom": 337, "magnetic_order": "none"}, "notes_on_the_results": {"notes": ["The remaining notes are on the crystal's structure and ground state.", "Its volume ends 8% smaller than in the measured structure from which it began. The calculation leaves out thermal and zero-point expansion."]}, "run_times": {"this_property": ["Our DFT code, r²SCAN+rVV10 single point with density of states (53 atoms, 4×4×4 k-mesh, 9×9×9 k-mesh for the density of states): 2.2 min on 16 vCPUs (AMD EPYC)."]}}